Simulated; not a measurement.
{"property": "XPS core-level shifts at a defect", "host": "rock-salt MgO", "formula": "MgO", "space_group": "Fm-3m", "defect": "Ga on a site of Mg next to a vacancy of O", "symbol": "Ga_Mg–v_O(-1)", "charge": -1, "series": ["Core-level shifts of Ga in rock-salt MgO", "Core-level shifts of the host's atoms around a guest on a site of Mg next to a vacancy of O in rock-salt MgO"], "method": "Every value is calculated by DFT, and not measured, in the plane-wave PAW program VASP 6.6.1. The cell has 160 sites, on a lattice from r²SCAN in our DFT code, with one mean-value k-point, a cutoff of 410 eV, a finer grid for the density than usual and the PAW files Ga_d_GW, Mg_GW and O. The start is the lowest state of this charge in an earlier search of many sites, shapes and spins, in r²SCAN and HSE06. Its relaxation is in the meta-GGA r²SCAN, as a closed shell. That state's bonds, charges and core levels are used to choose at most three atoms, within 5.5 Å of the defect. On that structure, r²SCAN, the screened hybrid HSE06 and the GGA PBEsol give each one's binding energy as the difference of two total energies (ΔSCF), without and with a whole core hole. Its electron leaves the cell, the valence electrons relax, and the atoms and the other core electrons are held. The hole has no spin, and there is no spin–orbit coupling. Such an energy holds a constant of the PAW file, so only its shift is given, from a reference in the same supercell. Our own code aligns each cell with the perfect one by its far atoms' core levels, and takes out the potential of a charged defect's images, as Kumagai and Oba's point charges (Phys. Rev. B 89, 195205) in the crystal's calculated static permittivity. Bader charges are from critic2, with the smooth valence density summed in the whole density's basins, so they can differ from all-electron ones. The warm-ups start from neutral atoms' density, which in a charged cell draws a harmless warning from VASP's mixer (BRMIX).", "definitions": "A positive shift is to a higher binding energy. It's that between two peaks of one sample, with one Fermi level, in the limit of few defects. A defect that moves the Fermi level also moves all the peaks together, which isn't counted. A charged defect's own potential is counted, with no screening by free carriers or by a nearby defect of the other sign. The initial-state part is from the Kohn–Sham core level in the ground state, and the screening part is the rest, which is negative where the electrons screen the hole better than at the reference. The final state is the one that an SCF with a closed shell reached, and there are no satellites, widths or intensities. Few atoms lie beside a dilute defect, so a shift doesn't show that its peak could be seen. A small v is a vacancy.", "lab_check": "This method missed its lab check, whose mark was a mean miss of 25%. On 36 shifts of a host's atom with one or two known bonds changed, r²SCAN's mean miss was 0.63 eV, or 56% of the measured shifts' mean size (59% in HSE06 and 52% in PBEsol). Of the 34 that were measured at 0.3 eV or more, it gave 33 the right sign and 1 almost no shift, but it gave the smaller shift of Si–H in silicon the wrong sign. All are lines of O, C, Si, Ge or As, so no metal's line was checked, and none was measured at a lone defect in a bulk crystal. They are of the same bond at a surface, at an interface or in a film, where its strain, screening and charge differ. Our shift was too large in 13 of the 14 where our defect was charged (mostly O–H), and too small in 15 of the 22 where it was neutral. On 6 shifts between two forms of a guest, mostly in heavily doped or implanted samples, r²SCAN's mean miss was 2.55 eV (89%), with every sign right. Most of that miss is from two shifts in SiO₂ between forms of opposite charge, which it made about 2.5 times too large.", "known_error": "In our tests in r²SCAN, a cell about twice as large moved 35 shifts at 16 charged defects by a mean 0.02 eV (1.5% of their mean size) and at most 0.08, and 12 shifts at 6 neutral ones by a mean 0.04 eV (6%) and at most 0.15, at a deep defect in silicon. A cutoff of 600 eV with harder PAW files for the light elements moved 20 shifts by a mean 0.01 eV (0.7%). Like atoms' core levels in the perfect cells differ by up to 0.04 eV, and mostly by under 0.01, so a shift of under 0.1 eV means little. Searching 61 defects again, with three times the random moves, found a lower state at 7 of their 183 stable charges (4%).", "notes": ["A list of an atom's neighbours stops at twelve or fourteen, and may skip mere contacts, so more atoms can lie within its range of lengths.", "In r²SCAN 0.72 electrons lie in Bader basins with no nucleus, in the vacancy or in bonds, and no atom's charge counts them.", "In our test on one pair of gas molecules, the frozen core of this PAW file for Mg made the Mg 2p shift 13% larger than all-electron ΔSCF's in PySCF."], "lines": [{"line": "Ga 2p", "atom": "Ga1", "which": "the defect's own Ga", "neighbours_in_r²SCAN": "5 O at 2.31 to 2.49 Å and 8 Mg at 2.86 to 2.98 Å", "Bader_charge_in_r²SCAN_e": 0.13, "against": "the line of Ga_Mg(+1) in the same crystal", "shift_eV": {"r²SCAN": -3.15, "HSE06": -3.18, "PBEsol": -2.89}, "agreement_between_methods": "The three methods agree on the sign. They span 0.29 eV, or 9% of their mean size.", "parts_in_r²SCAN_eV": {"initial_state": -2.26, "screening": -0.89}, "alignment_and_images_included_in_r²SCAN_eV": -0.74, "reference_sites_in_r²SCAN": [{"neighbours": "6 O at 2.03 Å", "Bader_charge_e": 1.91}]}, {"line": "Mg 2p", "atom": "Mg2", "which": "the Mg whose bonds the defect changes most, or one of several such, which is on or near a site of its own, 2.1 Å from the nearest part of the defect", "neighbours_in_r²SCAN": "5 O at 2.10 to 2.14 Å", "Bader_charge_in_r²SCAN_e": 1.6, "against": "the line of Mg in the perfect crystal", "note": "With the hole the far atoms feel only part of the charge that they do of a hole in the perfect crystal (62% in r²SCAN, 59% in HSE06 and 62% in PBEsol). So some charge may have fallen towards that hole, or another final state may lie close by, and this shift is less sure.", "shift_eV": {"r²SCAN": -1.23, "HSE06": -1.2, "PBEsol": -1.07}, "agreement_between_methods": "The three methods agree on the sign. They span 0.16 eV, or 14% of their mean size.", "parts_in_r²SCAN_eV": {"initial_state": -0.52, "screening": -0.71}, "alignment_and_images_included_in_r²SCAN_eV": -0.33, "reference_sites_in_r²SCAN": [{"neighbours": "6 O at 2.10 Å", "Bader_charge_e": 1.67}]}, {"line": "O 1s", "atom": "O11", "which": "the O whose bonds the defect changes most, or one of several such, which is on or near a site of its own, 2.5 Å from the nearest part of the defect", "neighbours_in_r²SCAN": "5 Mg at 1.96 to 2.09 Å and 1 Ga at 2.49 Å", "Bader_charge_in_r²SCAN_e": -1.64, "against": "the line of O in the perfect crystal", "note": "With the hole the far atoms feel only part of the charge that they do of a hole in the perfect crystal (69% in r²SCAN, 68% in HSE06 and 69% in PBEsol). So some charge may have fallen towards that hole, or another final state may lie close by, and this shift is less sure.", "shift_eV": {"r²SCAN": -1.47, "HSE06": -1.45, "PBEsol": -1.35}, "agreement_between_methods": "The three methods agree on the sign. They span 0.12 eV, or 8% of their mean size.", "parts_in_r²SCAN_eV": {"initial_state": -0.94, "screening": -0.53}, "alignment_and_images_included_in_r²SCAN_eV": -0.33, "reference_sites_in_r²SCAN": [{"neighbours": "6 Mg at 2.10 Å", "Bader_charge_e": -1.67}]}], "structure_in_r²SCAN": {"shape": "One Ga lies on a 6-fold site of Mg, with 5 O at 2.31 to 2.49 Å and 7 Mg at 2.86 to 2.97 Å. A 6-fold site of O is empty, 1.91 Å from the Ga.", "largest_force_eV_per_Å": 0.03, "nearest_and_most_shifted_atoms": {"columns": "atom, x, y and z (Å from the defect's middle), Bader charge (e), and initial-state shift (eV; Ga 2p, Mg 2p and O 1s) from its own site in the perfect crystal, or for one of the defect's own atoms from its reference", "rows": ["Ga1 -0.001 0.001 -0.956 +0.13 -2.26", "Mg2 -0.002 0.000 3.053 +1.60 -0.52", "Mg3 2.138 0.000 0.953 +1.65 -0.25", "Mg4 -2.139 -0.001 0.951 +1.65 -0.24", "Mg5 0.000 -2.143 0.951 +1.65 -0.25", "Mg6 0.000 2.142 0.954 +1.65 -0.25", "O7 0.002 2.306 -1.141 -1.63 -0.72", "O8 -2.308 0.000 -1.144 -1.63 -0.74", "O9 2.307 0.000 -1.140 -1.63 -0.73", "O10 0.002 -2.312 -1.143 -1.63 -0.74", "O11 0.003 -0.001 -3.448 -1.64 -0.94", "Mg12 -2.097 2.098 -1.146 +1.68 -0.27", "Mg13 -2.095 -2.099 -1.147 +1.68 -0.27", "Mg14 2.100 2.099 -1.144 +1.68 -0.28", "Mg15 2.098 -2.100 -1.144 +1.68 -0.27", "O16 -2.109 -2.112 0.953 -1.69 -0.23", "Mg17 -4.265 -0.001 -1.153 +1.67 -0.60", "Mg18 4.265 -0.001 -1.144 +1.67 -0.59", "Mg19 0.003 -0.001 -5.404 +1.66 -0.65"]}, "references": {"Ga_Mg(+1)": "One Ga lies on a 6-fold site of Mg, with 6 O at 2.03 Å."}, "primitive_cell_Å": ["2.1019 -2.1019 0.0000", "-2.1019 0.0000 -2.1019", "2.1019 2.1019 0.0000"], "supercell_matrix": [[1, 4, 5], [-1, -2, 3], [3, -2, -1]], "nearest_image_Å": 12.6}, "run_times": ["r²SCAN relaxation in VASP, with core levels and a triplet's single point, 2 runs (159 to 160 atoms): 391 to 457 s each on 16 vCPUs (AMD EPYC).", "r²SCAN relaxation of the perfect cell in VASP, with core levels (160 atoms): 172 s on 16 vCPUs (AMD EPYC).", "r²SCAN single point in VASP, and its Bader charges in critic2, 3 runs (159 to 160 atoms): 252 to 408 s each on 16 vCPUs (AMD EPYC, Intel Xeon).", "r²SCAN single points without a core hole and with each, in VASP, from a semilocal warm-up, 4 runs (159 to 160 atoms): 284 to 790 s each on 16 vCPUs (AMD EPYC, Intel Xeon).", "HSE06 single point without a core hole, in VASP, from a semilocal warm-up, 3 runs (159 to 160 atoms): 738 to 808 s each on 16 vCPUs (AMD EPYC).", "HSE06 single point with a core hole, in VASP, from a semilocal warm-up, 6 runs (159 to 160 atoms): 479 to 887 s each on 16 vCPUs (AMD EPYC, Intel Xeon).", "PBEsol single points without a core hole and with each, in VASP, from a semilocal warm-up, 4 runs (159 to 160 atoms): 120 to 340 s each on 16 vCPUs (AMD EPYC, Intel Xeon).", "PBEsol single point without a core hole, in VASP, from a semilocal warm-up (160 atoms): 72 s on 16 vCPUs (AMD EPYC)."]}